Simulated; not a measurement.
{"formula": "Ba2NiSb2", "space_group": "C2/m", "property": "electric field gradients and quadrupole couplings", "method": {"name": "r²SCAN+rVV10", "program": "our DFT code", "known_error": "In our tests on 74 crystals, 83 quadrupole couplings of various elements lay typically 10% from the measured ones, and within 25% four times in five, though small ones can be far off."}, "notes": ["The gradients are for atoms at rest. Vzz is the tensor's principal value of largest size. A coupling is the size of eQVzz/h, for the isotope's tabulated quadrupole moment Q (Stone, IAEA, INDC(NDS)-0833, 2021). A site's number counts its element's sites in the structure's order.", "Spin–orbit coupling is left out, which can move the gradients at and beside Sb. In our tests it moved some heavy elements' by next to nothing, and Bi's in Bi₂Se₃ by over half.", "The gradient at Ni is less sure than the known error says. In our repeats of gradients over 0.3 × 10²¹ V/m² that passed our other checks, our DFT code's and VASP's sizes differed by over a quarter at 17 of 48 sites of Ni and 12 of 44 of Ir, against 4% of all others."], "caution": "Some of these results are doubtful; see the notes after them.", "structure": {"cell": {"a": 12.616, "b": 4.414, "c": 12.167, "beta": 108.21}, "sites": [["Ba", "4i", 0.0845, 0, 0.4004], ["Ba", "4i", 0.3111, 0, 0.8673], ["Ni", "4i", 0.4265, 0, 0.1838], ["Sb", "4i", 0.0449, 0, 0.899], ["Sb", "4i", 0.3478, 0, 0.3472]], "relaxed_in": "r²SCAN+rVV10", "starting_structure": "a guess, made by putting other elements into a known structure and scaling its cell"}, "values": {"sites": {"Ba1": {"Vzz_1e21_V_per_m2": -9.13, "asymmetry": 0.07, "isotope": "137Ba", "quadrupole_coupling_size_MHz": 52.1, "highest_NQR_line_MHz": 26.1}, "Ba2": {"Vzz_1e21_V_per_m2": -5.57, "asymmetry": 0.54, "isotope": "137Ba", "quadrupole_coupling_size_MHz": 31.8, "highest_NQR_line_MHz": 16.7}, "Ni": {"Vzz_1e21_V_per_m2": 1.91, "asymmetry": 0.4, "isotope": "61Ni", "quadrupole_coupling_size_MHz": 7.48, "highest_NQR_line_MHz": 3.84}, "Sb1": {"Vzz_1e21_V_per_m2": 30.8, "asymmetry": 0.18, "Vzz_axis": "at 62° to its shortest bond (to Ni)", "isotope": "121Sb", "quadrupole_coupling_size_MHz": 405, "highest_NQR_line_MHz": 121}, "Sb2": {"Vzz_1e21_V_per_m2": 13.2, "asymmetry": 0.28, "Vzz_axis": "along b", "isotope": "121Sb", "quadrupole_coupling_size_MHz": 174, "highest_NQR_line_MHz": 51.2}}}, "ground_state": {"method": "r²SCAN+rVV10", "program": "our DFT code", "energy_above_hull_meV_per_atom": 89, "magnetic_order": "none"}, "notes_on_the_results": {"notes": ["By Löwdin's projections, Sb1's p orbital along the axis of Vzz holds 1.01 electrons, and the two across it 1.34 each on average; Sb2's p orbital along the axis of Vzz holds 1.21 electrons, and the two across it 1.32 each on average. These counts move charge from anions to cations, so they compare only between sites with like neighbours, and to about 0.03 electron. In our tests such counts followed large changes of a gradient, but not always those of about 10%.", "At Ba1, Ba2 and Ni, a coarser mesh of k-points may change the gradient by up to a quarter, or by 0.04 × 10²¹ V/m² where it is small."]}, "run_times": {"this_property": ["Our DFT code, r²SCAN+rVV10 single point with electric field gradients, 2 runs (10 atoms): 29 s (675 k-points) and 49 s (1,458 k-points) on 16 vCPUs (AMD EPYC).", "Our DFT code, r²SCAN+rVV10 single point (10 atoms, 288 k-points): 27 s on 16 vCPUs (AMD EPYC).", "Together these used 28 vCPU-minutes."]}}